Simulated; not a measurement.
{"formula": "MnCo6Al5", "space_group": "Cmmm", "property": "surface energy and work function", "of": {"face": "(0 2 1)", "terminations": ["Al, with Co at 0.35 Å, Al at 0.70 Å, Co at 1.02 Å, Al at 1.38 Å, Co at 1.71 Å and Mn at 2.06 Å beneath it as cut", "Co, with Al at 0.35 Å, Co at 0.67 Å, Al at 1.03 Å, Co at 1.36 Å and Mn at 1.71 Å beneath it as cut"]}, "method": {"name": "r²SCAN on a slab", "program": "dft", "known_error": "In our r²SCAN tests on four faces of Fe and Ni, work functions were 0.25 to 1.0 eV too low, and Fe's mean surface energy matched measurement; other magnets' are untested."}, "notes": ["The slab was started in the crystal's magnetic order, and no other was tried at the face.", "The surface stress is rough: in our test on one face of a metal, it went from 0.8 to 1.9 N/m with the mesh and the thickness.", "The moments are sizes, for each element's outermost atoms, however deep those lie. Each is within a sphere whose radius is about 0.4 of its atom's shortest bond, so a change in that bond at the face changes the value by that alone.", "The cut breaks 36.0 Co–Al (2.45 to 2.47 Å), 21.0 Co–Co (2.77 to 2.86 Å), 18.0 Al–Al (2.80 to 2.88 Å), 6.0 Mn–Co (2.46 Å) and 3.0 Mn–Al (2.80 Å) bonds per nm², for the two new faces together.", "The slab's two sides differ, so its energy and stress are their means, and any pair of numbers is in the order of the terminations.", "The slab is bare and stoichiometric. A learned potential (PET-OMat) chose its cut and starting positions, from which r²SCAN relaxed it, with its middle held. A reconstruction may have been missed, and no other thickness was tried.", "The remaining notes are on the crystal's structure and ground state.", "r²SCAN puts the magnetic metals Cr, Fe and Co too low in energy beside many of their compounds, so one that has been made can seem unstable, most of all where that element is among its competing phases.", "r²SCAN can give a metal moments that are too large, or that the real one lacks, and can choose the wrong order."], "structure": {"cell": {"a": 4.037, "b": 12.124, "c": 5.604}, "sites": [["Mn", "2a", 0, 0, 0], ["Co", "4l", 0, 0.5, 0.2526], ["Co", "8n", 0, 0.1671, 0.2502], ["Al", "2d", 0, 0, 0.5], ["Al", "4i", 0, 0.3349, 0], ["Al", "4j", 0, 0.3329, 0.5]], "relaxed_in": "r²SCAN", "starting_structure": "a calculated one from the Alexandria database", "slab": {"atoms": 72, "thickness_A": 12.3, "surface_cell": {"a": 4.04, "b": 16.51, "gamma": 90.0}}}, "values": {"mean_surface_energy_J_per_m2": 2.71, "work_function_eV": [4.31, 4.3], "mean_tensile_surface_stress_averaged_over_directions_N_per_m": 1.1, "outer_atoms_move_out_from_slab_middle_A": [{"Al": -0.13}, {"Co": -0.13}], "moment_within_spheres_of_topmost_atoms_μB": [{"Co": 1.58, "Mn": 3.15}, {"Co": 1.73, "Mn": 3.27}], "their_moment_within_spheres_in_the_crystal_μB": [{"Co": 0.56, "Mn": 3.2}, {"Co": 0.56, "Mn": 3.2}]}, "ground_state": {"method": "r²SCAN", "program": "dft", "energy_above_hull_meV_per_atom": 16, "magnetic_order": "antiferromagnetic"}, "notes_on_the_results": {"notes": ["Another cut of this face gives 2.69 J/m²."]}, "run_times": {"this_property": ["The learned potential PET-OMat, first guess at the structure, which DFT may not use (24 atoms): 8 s on 4 vCPUs (AMD EPYC).", "The learned potential PET-OMat, screening and relaxations of candidate slabs, 4 runs: from 56 s (at most 96 atoms, 1 face) to 2.0 min (at most 96 atoms, 7 faces) on 16 vCPUs, summing to 6.0 min.", "r²SCAN relaxation in a fixed cell, 5 runs (spin-polarised, cell with vacuum): from 75 s (24 atoms, 81 k-points, 5 steps) to 5.5 min (72 atoms, 27 k-points, 7 steps) on 16 vCPUs (AMD EPYC), summing to 17 min.", "r²SCAN single point, 9 runs (spin-polarised): from 75 s (48 atoms, 70 k-points, cell with vacuum) to 5.7 min (72 atoms, 56 k-points, cell with vacuum) on 16 vCPUs (AMD EPYC), summing to 27 min.", "Together these used 13 vCPU-hours.", "These runs were for 5 cuts of its faces together."]}}